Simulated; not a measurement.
{"title": "On InF₃(01-12), one In atom takes 1 OiPr in exchange for the surface's halide", "sort": "ligand exchange", "process": "A model of a step in thermal atomic layer etching. Materials and reagents are varied systematically, so this pair needn't be a known or workable etch.", "surface": "InF₃(01-12). The reacting atom is one of the top In atoms, chosen for its low coordination. It starts with 6 F as neighbours, of which no F is terminal.", "notation": "Each energy is that of its equation's right side less the left, so it's negative where energy is released. What isn't in square brackets is a gas. OiPr is isopropoxide.", "series": [{"series": "On fluorides and fluorinated surfaces, a metal atom takes 1 OiPr in exchange for the surface's halide", "what_changes": "the surface", "here": "InF₃(01-12)"}, {"series": "On InF₃(01-12), one In atom takes 1 of an anionic ligand in exchange for the surface's halide", "what_changes": "the ligand", "here": "OiPr"}, {"series": "On InF₃(01-12), one In atom takes one OiPr after another", "what_changes": "their number", "here": 1}], "method": {"slab": "The slab was cut from the crystal, at r²SCAN+rVV10's lattice, as a stoichiometric and nonpolar one whose ending the learned potential PET-MAD chose. Both its sides were relaxed in r²SCAN+rVV10 before its lowest atoms were held. As it relaxed, the face rebuilt itself, so that its top octahedra share edges in pairs, and none has a terminal F. For this record DFT relaxed all but the 24 held atoms of the slab's 96 (In₂₄F₇₂), in a periodic cell of 11.46 by 11.74 Å at 61° (1.17 nm²) that is 30 Å high.", "dft": "Plane-wave PAW DFT in our DFT code, with a cutoff of 570 eV (around which the plane waves fade out), the Γ point alone, Gaussian smearing of 0.02 eV and a dipole correction. Each gas is one molecule in a box, at the same cutoff. Structures were converged on r²SCAN+rVV10's own forces, to 0.03 eV/Å unless a doubt says otherwise, by our optimiser, in which a learned potential only chooses the next point. Each energy is then a single point with a search for lower electronic states, magnetic ones included. The values in HSE06-D3(BJ), rev-vdW-DF2, RPBE and ωB97M-V are such single points on r²SCAN+rVV10's structures, and not those methods' own minima or saddles. RPBE has no dispersion term, so can put a state that dispersion binds, as it does a large adsorbed molecule, far too high.", "search": "Each changed surface was searched with the potential PET-MAD-S 1.6, learned from r²SCAN without spin, with D3(BJ) added, in 144 to 480 relaxations from random starts, short hot dynamics, ligands placed anew and hops of anions. Only forms in which every ligand is whole and bonded to the reacting atom, and no other metal atom has moved by over 1.6 Å, were counted. Those counts include a deeper search, from new starts and with more moves of anions, for the surface without its In atom and 3 F. The vacancy was also searched without the limit on moves, which found nothing over 0.1 eV below the given form. More starts were then made from these states' forms and their relatives' (with other ligands, or more or fewer, on this slab or a like one), and most were first relaxed and ranked with a second learned potential. Such a start led DFT to the given form of [the surface without its In atom and 3 F]. This record's counts and times leave out that ranking, and the starts that weren't kept. Molecules' shapes and spins were searched with the learned potential OrbMol-v2. DFT relaxed the lowest one or few of each, and its own lowest is given. A lower form may exist.", "crystal": "The bulk crystal is InF₃ in the space group R-3c, relaxed in r²SCAN+rVV10, with a 5×5×5 mesh of k-points."}, "known_errors": ["This sort missed our check against the temperatures at which chlorosilanes and TiCl₄ begin to etch fluoride powders, which tests only an order. Over 17 cases, the energy of an atom's whole removal from one flat face in r²SCAN+rVV10 put 28 of 38 like pairs (74%) in the measured order, where the mark was 75% and chance gives 50%. Those cases rest on seven slabs, and no other ligand or sort of surface was tested.", "A search with twice the effort and another seed led DFT to a form of one of the changed surfaces over 0.1 eV lower in 11 of 46 repeated cases (by up to 1.33 eV). Those repeats were made without any deeper search. On halides, slabs with 1.5 to 2.1 times the atoms changed 12 cases' energies by 0.076 eV on average (2.1% of their mean size), and by at most 0.22. VASP, on the same structures and where it found the same total moments, changed 26 cases' energies by 0.035 eV on average (1.3% of their mean size), and by at most 0.18. A finer k-mesh changed 24 cases' energies by 0.007 eV on average (0.2% of their mean size), and by at most 0.08.", "With two or more ligands on the atom, one search alone can miss a far lower form. ", "Molecules and crystals passed our check of the changes between like cases, against measured or tabulated enthalpies, which include the vibrations that these energies lack. r²SCAN+rVV10's mean errors, with their shares of the enthalpies' mean size, were 0.17 eV (5%) for 19 sublimations of halides, 0.10 eV (9%) for 13 gaseous dimers and adducts, 0.31 eV (33%) for 9 gas reactions that each exchange two to four F for Cl (half of it from InF₃ alone) and 0.33 eV (35%) for 4 reactions that form gaseous acetylacetonates. In the first two groups its values mostly lie above the enthalpies. On r²SCAN+rVV10's structures the four shares were 4, 8, 50 and 52% in HSE06-D3(BJ); 11, 10, 39 and 46% in rev-vdW-DF2; 43, 42, 41 and 53% in RPBE; 4, 5, 35 and 24% in ωB97M-V.", "Energies are electronic ones, extrapolated to no smearing, with no zero-point, thermal or entropy terms and no spin–orbit coupling. They hold for this slab and coverage, and the slab's size wasn't varied for this case.", "These are differences between minima. No barrier was calculated, nor any decomposition of the ligands, and each gas is the one written molecule, though some would condense or form larger ones."], "values": [{"quantity": "energy to take up the last ligand from its acid", "definition": "[the starting surface] + iPrOH → [the surface with 1 OiPr on its In atom and 1 F fewer] + HF", "eV": {"r²SCAN+rVV10": -0.08, "HSE06-D3(BJ)": -0.13, "rev-vdW-DF2": -0.11, "RPBE": 0.38, "ωB97M-V": -0.12}, "agreement": "The 4 methods with dispersion agree on the sign, and span 0.05 eV. RPBE, without dispersion, has the opposite sign to r²SCAN+rVV10."}, {"quantity": "energy for the atom to leave with its ligands", "definition": "[the surface with 1 OiPr on its In atom and 1 F fewer] → [the surface without its In atom and 3 F] + InF₂(OiPr)", "eV": {"r²SCAN+rVV10": 5.08, "HSE06-D3(BJ)": 4.69, "rev-vdW-DF2": 4.07, "RPBE": 2.39, "ωB97M-V": 4.97}, "agreement": "The 4 methods with dispersion agree on the sign, and span 1.01 eV, or 20% of r²SCAN+rVV10's value. RPBE, without dispersion, has the same sign as r²SCAN+rVV10."}, {"quantity": "energy for the atom to leave as its plain halide", "definition": "[the starting surface] → [the surface without its In atom and 3 F] + InF₃", "eV": {"r²SCAN+rVV10": 4.86, "HSE06-D3(BJ)": 4.41, "rev-vdW-DF2": 3.85, "RPBE": 2.49, "ωB97M-V": 4.68}, "agreement": "The 4 methods with dispersion agree on the sign, and span 1.01 eV, or 21% of r²SCAN+rVV10's value. RPBE, without dispersion, has the same sign as r²SCAN+rVV10."}, {"quantity": "energy of the whole removal from this site", "definition": "[the starting surface] + iPrOH → [the surface without its In atom and 3 F] + InF₂(OiPr) + HF", "eV": {"r²SCAN+rVV10": 4.99, "HSE06-D3(BJ)": 4.56, "rev-vdW-DF2": 3.96, "RPBE": 2.77, "ωB97M-V": 4.85}, "agreement": "The 4 methods with dispersion agree on the sign, and span 1.03 eV, or 21% of r²SCAN+rVV10's value. RPBE, without dispersion, has the same sign as r²SCAN+rVV10."}, {"quantity": "energy of the whole removal from the bulk crystal", "definition": "[one In atom's share of the bulk crystal] + iPrOH → InF₂(OiPr) + HF", "eV": {"r²SCAN+rVV10": 3.8, "HSE06-D3(BJ)": 3.48, "rev-vdW-DF2": 3.05, "RPBE": 2.22, "ωB97M-V": 3.68}, "agreement": "The 4 methods with dispersion agree on the sign, and span 0.75 eV, or 20% of r²SCAN+rVV10's value. RPBE, without dispersion, has the same sign as r²SCAN+rVV10."}], "states": {"about": "All of these are r²SCAN+rVV10's, unless a key names another method. An atom's number is its place in the cell, and a bonded neighbour is any atom within about 1.3 times the sum of the covalent radii. A slab's gap and edges are those of the whole thin slab at its k-points, surface states and underside included, so they aren't the material's own. Where a molecule has no bound empty level, its LUMO is a state of its box. The dipole is the whole cell's, and is positive where its positive end is on top. Numbers differ from state to state. Positions are those of the reacting atom, its ligands and their bonded neighbours, or of the atoms around a vacancy, with the vacuum along +z.", "each": [{"state": "the starting surface", "formula": "In₂₄F₇₂", "bonded_neighbours_Å": {"In22": "F41 2.08, F42 2.08, F74 2.09, F86 2.09, F88 2.10, F91 2.13"}, "bonds_that_tie_it_to_the_surface_Å": {"In22": [2.08, 2.08, 2.09, 2.09, 2.1, 2.13]}, "bader_charges_e": {"In22": 2.23}, "gap_eV": {"r²SCAN+rVV10": 4.75, "HSE06-D3(BJ)": 6.19}, "band_edges_from_the_vacuum_eV": {"r²SCAN+rVV10": {"highest_filled": -9.62, "lowest_empty": -4.87}, "HSE06-D3(BJ)": {"highest_filled": -10.73, "lowest_empty": -4.55}}, "dipole_e_Å": -0.01, "positions_Å": "In22 2.01 -0.08 14.93; F41 0.46 1.10 15.64; F42 1.37 0.62 13.08; F74 3.32 1.38 15.64; F86 3.42 -1.03 13.72; F88 0.45 -1.48 14.90; F91 3.22 -1.28 16.20"}, {"state": "the surface with 1 OiPr on its In atom and 1 F fewer", "formula": "In₂₄C₃H₇OF₇₁", "other_starts_relaxed_by_dft_lie_higher_by_eV": [0.13, 0.13], "bonded_neighbours_Å": {"In22": "F42 2.08, F41 2.09, F85 2.10, F73 2.11, F87 2.12, O96 2.12"}, "bonds_that_tie_it_to_the_surface_Å": {"In22": [2.08, 2.09, 2.1, 2.11, 2.12]}, "ligands'_bonds_to_metal_atoms_Å": ["OiPr: O96–In22 2.12, O96–In24 2.12"], "rise_from_its_starting_place_Å": 0.02, "bader_charges_e": {"In22": 2.19, "O96": -1.18, "sum over the ligands": -0.57}, "gap_eV": {"r²SCAN+rVV10": 2.96, "HSE06-D3(BJ)": 4.13}, "band_edges_from_the_vacuum_eV": {"r²SCAN+rVV10": {"highest_filled": -7.17, "lowest_empty": -4.2}, "HSE06-D3(BJ)": {"highest_filled": -8.02, "lowest_empty": -3.88}}, "dipole_e_Å": 0.41, "positions_Å": "In22 2.02 -0.09 14.95; In24 4.35 -2.50 14.90; F41 0.44 1.10 15.65; F42 1.36 0.61 13.10; F73 3.29 1.45 15.64; F85 3.46 -0.99 13.73; F87 0.42 -1.48 14.93; O96 3.23 -1.28 16.22; C97 2.86 -1.67 17.56; C98 2.35 -0.45 18.29; C99 4.08 -2.29 18.21; H100 2.07 -2.42 17.48; H101 3.13 0.32 18.33; H102 1.47 -0.03 17.80; H103 2.06 -0.71 19.31; H104 4.41 -3.18 17.67; H105 3.85 -2.60 19.24; H106 4.90 -1.57 18.25"}, {"state": "iPrOH", "formula": "C₃H₈O", "bonded_neighbours_Å": {"H1": "O2 0.96"}, "bader_charges_e": {"H1": 0.55, "O2": -1.11}}, {"state": "HF", "formula": "HF", "bonded_neighbours_Å": {"H1": "F2 0.92"}, "bader_charges_e": {"H1": 0.72, "F2": -0.72}}, {"state": "the surface without its In atom and 3 F", "formula": "In₂₃F₆₉", "other_starts_relaxed_by_dft_lie_higher_by_eV": [0.22, 0.49, 0.71, 0.75], "bonded_neighbours_Å": {"F41": "In21 2.05, In8 2.10", "In21": "F40 1.93, F34 2.05, F41 2.05, F81 2.09, F69 2.09", "F40": "In21 1.93", "F84": "In9 2.07, In23 2.17", "F72": "In20 2.10, In17 2.14", "In23": "F59 2.07, F75 2.09, F68 2.10, F87 2.10, F74 2.15, F84 2.17", "F87": "In23 2.10, In9 2.14", "In9": "F84 2.07, F77 2.09, F82 2.10, F88 2.10, F43 2.10, F87 2.14"}, "gap_eV": {"r²SCAN+rVV10": 3.93, "HSE06-D3(BJ)": 5.39}, "dipole_e_Å": -0.36, "positions_Å": "In9 -5.19 -0.58 14.92; In21 -0.12 1.24 14.42; In23 -7.16 -3.26 14.96; F40 -0.06 1.31 16.34; F41 1.30 0.51 13.12; F72 3.00 3.24 15.85; F84 -6.94 -1.30 14.07; F87 -6.02 -2.05 16.24"}, {"state": "InF₂(OiPr)", "formula": "InC₃H₇OF₂", "bonded_neighbours_Å": {"In1": "F3 1.93, F2 1.95, O4 1.97"}, "bader_charges_e": {"In1": 1.93, "F2": -0.71, "F3": -0.7, "O4": -1.1}, "homo_lumo_gap_eV": {"r²SCAN+rVV10": 3.94, "HSE06-D3(BJ)": 5.07}, "positions_Å": "In1 7.88 8.88 8.25; F2 9.39 10.00 8.74; F3 7.26 9.23 6.45; O4 7.03 7.52 9.40; C5 7.56 7.38 10.72; C6 7.39 8.67 11.51; C7 9.01 6.93 10.68; H8 6.95 6.60 11.17; H9 8.01 9.46 11.07; H10 6.35 8.99 11.49; H11 7.70 8.55 12.55; H12 9.11 6.02 10.09; H13 9.39 6.73 11.68; H14 9.64 7.71 10.25"}, {"state": "InF₃", "formula": "InF₃", "bonded_neighbours_Å": {"In1": "F4 1.92, F3 1.92, F2 1.92"}, "bader_charges_e": {"In1": 2.05, "F4": -0.68}}]}, "run_times": ["r²SCAN+rVV10 relaxation in our DFT code, with the learned potential PET-MAD choosing the steps, 14 runs (92 to 106 atoms): 27 to 267 s each on 16 vCPUs (AMD EPYC, AMD EPYC 9755, Intel Xeon).", "r²SCAN+rVV10 single point in our DFT code, with a search for lower electronic states, 14 runs (92 to 106 atoms): 34 to 131 s each on 16 vCPUs (AMD EPYC, AMD EPYC 9755, Intel Xeon 6975P-C, Intel Xeon Platinum 8488C).", "search for low forms with the learned potential PET-MAD and D3(BJ), 5 runs (92 to 106 atoms): 1,226 to 2,732 s each on 16 vCPUs (AMD EPYC).", "search for low forms with the learned potential PET-MAD and D3(BJ) (96 atoms): 1,426 s on 32 vCPUs (AMD EPYC).", "rev-vdW-DF2 single point in our DFT code, with a search for lower electronic states, 4 runs (92 to 106 atoms): 29 to 82 s each on 16 vCPUs (AMD EPYC, AMD EPYC 9755).", "RPBE single point in our DFT code, with a search for lower electronic states, 4 runs (92 to 106 atoms): 19 to 54 s each on 16 vCPUs (AMD EPYC, AMD EPYC 9755).", "HSE06-D3(BJ) single point in our DFT code, with a search for lower electronic states, 2 runs (92 to 96 atoms): 15 s each on one H200.", "ωB97M-V single point in our DFT code, with a search for lower electronic states, 2 runs (92 to 96 atoms): 20 to 52 s each on one H200.", "HSE06-D3(BJ) single point in our DFT code, with a search for lower electronic states, 2 runs (92 to 106 atoms): 12 to 17 s each on one H100.", "ωB97M-V single point in our DFT code, with a search for lower electronic states, 2 runs (92 to 106 atoms): 25 to 31 s each on one H100.", "search for a molecule's low forms with the learned potential OrbMol-v2, 4 runs (2 to 14 atoms): 16 to 25 s each on 8 vCPUs (AMD EPYC).", "r²SCAN+rVV10 relaxation of a molecule in our DFT code, with the learned potential OrbMol-v2 choosing the steps, 4 runs (2 to 14 atoms): 12 to 36 s each on 16 vCPUs (AMD EPYC).", "r²SCAN+rVV10 single point of a molecule in our DFT code, with a search for lower electronic states, 4 runs (2 to 14 atoms): 32 to 117 s each on 8 vCPUs (AMD EPYC, Intel Xeon).", "rev-vdW-DF2 single point of a molecule in our DFT code, with a search for lower electronic states, 4 runs (2 to 14 atoms): 18 to 64 s each on 8 vCPUs (AMD EPYC, Intel Xeon).", "RPBE single point of a molecule in our DFT code, with a search for lower electronic states, 4 runs (2 to 14 atoms): 9 to 71 s each on 8 vCPUs (AMD EPYC, Intel Xeon).", "HSE06-D3(BJ) single point of a molecule in our DFT code, with a search for lower electronic states, 3 runs (2 to 12 atoms): 19 to 32 s each on 8 vCPUs (AMD EPYC).", "a run of our DFT code that needed more memory (12 atoms): 41 s on 8 vCPUs (AMD EPYC).", "ωB97M-V single point of a molecule in our DFT code, with a search for lower electronic states (12 atoms): 16 s on one H200.", "ωB97M-V single point of a molecule in our DFT code, with a search for lower electronic states, 2 runs (2 to 4 atoms): 58 to 66 s each on 8 vCPUs (AMD EPYC).", "HSE06-D3(BJ) single point of a molecule in our DFT code, with a search for lower electronic states (14 atoms): 11 s on one H100.", "ωB97M-V single point of a molecule in our DFT code, with a search for lower electronic states (14 atoms): 18 s on one H100.", "r²SCAN+rVV10 single point of the bulk crystal in our DFT code, with a search for lower electronic states (8 atoms): 4 s on 16 vCPUs (AMD EPYC).", "rev-vdW-DF2 single point of the bulk crystal in our DFT code, with a search for lower electronic states (8 atoms): 5 s on 16 vCPUs (AMD EPYC).", "RPBE single point of the bulk crystal in our DFT code, with a search for lower electronic states (8 atoms): 4 s on 16 vCPUs (AMD EPYC).", "HSE06-D3(BJ) single point of the bulk crystal in our DFT code, with a search for lower electronic states (8 atoms): 83 s on 16 vCPUs (AMD EPYC).", "ωB97M-V single point of the bulk crystal in our DFT code, with a search for lower electronic states (8 atoms): 22 s on one H200."]}